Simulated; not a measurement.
{"formula": "YbPtSb", "space_group": "F-43m", "property": "Bader charges", "method": {"name": "r²SCAN, with Bader's analysis of the density", "program": "our DFT code", "known_error": "In our tests on over 100 crystals, our DFT code's and VASP's mean charges of an element differed by 0.01 e in the median, and by about 0.3 e at most, in perchlorates, where our DFT code's match a calculation with all the electrons."}, "notes": ["A Bader charge is not an oxidation state: in a salt it's usually smaller, and in an alloy it also counts how the atoms share the space.", "Our own script averages the atoms' charges, and gives any maximum of the density on a bond between two like atoms of a non-metal or metalloid to those atoms.", "Electrons between the atoms, as in an electride, count as an atom's unless the density has a maximum there.", "The values leave out spin–orbit coupling.", "The remaining notes are on the crystal's structure and ground state.", "r²SCAN binds trivalent Yb too weakly, by about 0.6 eV for each Yb atom beyond its usual error, and divalent YbCl₂ by 0.4, in our tests against measurement. It also puts Yb's filled 4f levels too high, which narrows the gap of a compound of divalent Yb or closes it.", "r²SCAN can give a metal moments that are too large, or that the real one lacks, and can choose the wrong order."], "caution": "The crystal's structure or ground state is in some doubt; see the notes after the results.", "values": {"mean_charges_e": {"Yb": 1.56, "Pt": -1.37, "Sb": -0.2}, "mean_basin_volumes_Å3": {"Yb": 15.6, "Pt": 26.3, "Sb": 28.9}}, "structure": {"cell": {"a": 6.568}, "sites": [["Yb", "4a", 0, 0, 0], ["Pt", "4c", 0.25, 0.25, 0.25], ["Sb", "4b", 0.5, 0.5, 0.5]], "relaxed_in": "r²SCAN", "starting_structure": "a calculated one from the Materials Project"}, "ground_state": {"method": "r²SCAN", "program": "our DFT code", "energy_above_hull_meV_per_atom": 5, "magnetic_order": "antiferromagnetic", "kind_of_order_is_decided_in_this_method": false}, "notes_on_the_results": {"notes": ["The remaining notes are on the crystal's structure and ground state.", "The crystal lies 5 meV per atom above another structure of this formula, one built by analogy with a form of CaPtSb, in space group Pnma.", "The magnetic order is undecided, since the states that were compared may fill their orbitals differently."]}, "run_times": {"this_property": ["Our DFT code, r²SCAN single point with Bader charges (6 atoms, 784 k-points, spin-polarised): 73 s on 4 vCPUs (AMD EPYC)."]}}